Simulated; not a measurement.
{"formula": "KSrHgBi", "space_group": "F-43m", "property": "band gap under pressure", "method": {"name": "r²SCAN+rVV10, from cells of slightly less and more volume with the shape and atoms relaxed, at 0 K", "program": "dft", "known_error": "In our tests of r²SCAN on nine mostly stiff crystals without moments, the gap's dE/d ln V was on average 1.0 eV from the measured one and its dE/dP 7 meV per GPa, though a soft crystal's error per GPa can be many times that."}, "notes": ["The remaining notes are on the crystal's structure and ground state.", "The ground state's two gaps alone don't show whether spin–orbit coupling has inverted the bands.", "Without spin–orbit coupling, the gap in r²SCAN+rVV10 of a compound of Pb, Bi or Po can be far wider than the real one, as it is in PbTe and Bi₂Te₃.", "With spin–orbit coupling a gap in r²SCAN+rVV10 is usually too narrow, unless the bands are inverted, so it needn't be nearer the real one than the gap without."], "caution": "Some of these results are doubtful; see the notes after them.", "structure": {"cell": {"a": 8.12}, "sites": [["K", "4a", 0, 0, 0], ["Sr", "4b", 0.5, 0.5, 0.5], ["Hg", "4c", 0.25, 0.25, 0.25], ["Bi", "4d", 0.75, 0.75, 0.75]], "relaxed_in": "r²SCAN+rVV10", "starting_structure": "a calculated one from the Open Quantum Materials Database"}, "values": {"gap_slope_with_pressure_meV_per_GPa": 11.5, "gap_slope_with_log_volume_eV": -0.31, "least_direct_gap_slope_with_log_volume_eV": -0.34, "hydrostatic_bulk_modulus_GPa": 27.0}, "ground_state": {"method": "r²SCAN+rVV10", "program": "dft", "energy_above_hull_meV_per_atom": 0, "band_gap_eV": 1.04, "band_gap_with_spin_orbit_eV": 0.53, "magnetic_order": "none"}, "notes_on_the_results": {"notes": ["With 2% less and more volume (steps of 0.02 in ln V), and the shape and atoms relaxed, the pressure changes by +0.56 and −0.52 GPa, which is a bulk modulus of 27.0 GPa.", "The r²SCAN+rVV10 gap changes by +6 meV when squeezed and by −7 meV when stretched, so dE/d ln V is −0.31 eV and dE/dP is 11.5 meV per GPa.", "The least direct gap changes by +7 meV when squeezed and by −7 meV when stretched, so its dE/d ln V is −0.34 eV and its dE/dP is 12.5 meV per GPa.", "A slope of under 1 eV in the volume is within the method's error, so even its sign is unsure.", "Spin–orbit coupling may invert the bands, and these values, which leave it out, could then be far off."]}, "run_times": {"this_property": ["r²SCAN+rVV10 relaxation in a fixed cell, 3 runs (4 atoms, 7×7×7 k-mesh, 1 step): 6 to 9 s each on 4 vCPUs (Intel Xeon), summing to 24 s.", "r²SCAN+rVV10 single point with band energies, 3 runs (4 atoms, 4×4×4 k-mesh, bands at 24 k-points): 6 to 9 s each on 4 vCPUs (Intel Xeon), summing to 22 s.", "Together these used 3.1 vCPU-minutes."]}}